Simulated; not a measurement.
{"step": "Ru(chd)(CO)3* → Ru(cyclo[CH2CHCHCHCHCH])(CO)3* + H*", "covered_by": "H*, 26 in the cell, or 16.1 a nm²", "abbreviations": {"chd": "1,3-cyclohexadiene, C6H8"}, "face": "RuAl(100)", "about": "Part of a network of reactions for the thermal atomic layer deposition of RuAl on itself. The slab was cut from the crystal at rev-vdW-DF2's lattice (a = 2.993 Å), and is 8.8 Å thick, with its lowest 57% of atoms held and Al outermost. In rev-vdW-DF2 it had the lowest surface energy of 8 endings of 5 low-index faces that aren't polar, each in its smallest cell, at chemical potentials midway between those of the film's equilibria with its two neighbouring solids. In rev-vdW-DF2's tests of this slab with Cl, CO and an adatom, a finer k-mesh than the energies' moved an energy of adsorption by up to 0.02 eV (0.9%), a wider cell (where the site was the same) by 0.02 eV (0.9%), and more held layers by 0.02 eV (1.2%), where the percentages are of those energies' mean size.", "method": "Plane-wave PAW DFT in our DFT code. rev-vdW-DF2 made the structures and vibrations, from starts that learned potentials proposed, and r²SCAN+rVV10, optB88-vdW and RPBE are single points on those structures. optB88-vdW is close kin to rev-vdW-DF2, so their agreement shows little. RPBE has no dispersion, so it binds large fragments too weakly, to the slab and to each other. A star marks what is adsorbed. Energies are electronic, with no zero-point energy unless they say so. PET-MAD ran with D3 dispersion. The slab is Al72Ru54, with its lowest 72 atoms held, in a cell of 1.61 nm² by 27.5 Å, with a dipole correction. Its k-mesh is 2×2 shifted for structures and 3×3 for energies, which are extrapolated from a Gaussian smearing of 0.2 eV. Each energy had a search for lower electronic states. rev-vdW-DF2's also tested for a magnet, and the other methods have spin only where it found one. In a bond or a structure the slab's atoms are marked (s) and the layer's (l), and z is from the slab's highest atom under the layer alone. Atoms count as bonded within 1.22 times the sum of their covalent radii plus 0.1 Å, and hollows of different stacking aren't told apart. Wavenumbers are with the slab held still, so by the reduced mass the stretch of a bond to one of its atoms is too low, by up to about half where that atom is much the lighter. The layer is held still too, so the stretch of a heavy atom's bond to one of its light atoms can be several times too low. The layer's copies are spectators, and whatever the equation names is added to them. Every structure has that same count, which stay whole on the slab but are arranged anew, and its energy is taken against the layer alone, as its own search arranged it, which needn't be the lowest way. What is added can squeeze the spectators into the rest of a small cell, which can cost more than on a wide face at this coverage. Only a metal atom that is added, bare or in a complex, may bond to spectators, and not if one of its ligands is their like. Any other bond to one counts as another species, and so as another step. Whether such a layer would form, or last at a process's temperature, isn't tested here. Each reactant and product is at its lowest found, in a cell of its own with the whole layer. But Ru(chd)(CO)3* was sought by landing the free molecule, so a lower form may lie behind a barrier. A path may pass through such a form, and the values still count from the given one.", "the_layer_alone_in_rev-vdW-DF2": {"copies_by_their_bonds": {"H to 1 Ru": 15, "H to 1 Al": 11}}, "search": "The learned potential PET-MAD began 18 scans and 40 guesses with the bonds half made, tried tops in 64 further arrangements of the spectators, and refined the lowest. Another search began from a low pose of Ru(chd)(CO)3* that DFT had relaxed. DFT tried only the lowest few paths, and a lower one may exist. Moves between sites, of the spectators too, are taken to be faster than the step.", "known_errors": ["Against 15 barriers of small molecules on Ru, Rh, Ir and NiAl, derived from measurements (three are those of functionals that match molecular beams, one of them RPBE), the mean absolute error was 0.41 eV (46% of the mean size) in rev-vdW-DF2, 0.50 (55%) in r²SCAN+rVV10, 0.35 (39%) in optB88-vdW and 0.16 (18%) in RPBE. On average rev-vdW-DF2 put the 7 from the gas 0.56 eV (77%) too low, the 5 splittings on the surface 0.29 eV (31%) too low and the 3 recombinations 0.28 eV (22%) too high. In rev-vdW-DF2, 29 differences between them of over 0.2 eV (0.87 on average) were 58% off, and 86% had the right sign. So rev-vdW-DF2 missed our pass mark (0.2 eV and 25%, with differences under 50% off and 85% right in sign). RPBE met it. Trends between faces are barely tested. No measured case had a halogen, a precursor or a large ligand, or was on Mo or a silicide.", "In all 26 whole reactions that were checked against tabulated enthalpies (of metal halides, carbonyls and RuO₄), all four methods put the way from the gaseous precursor to the film too far uphill, by a mean 1.6 to 1.9 eV a molecule (47% to 57% of the mean size). Their spread doesn't show this error, and how it's shared among the steps is unknown.", "That check is of clean faces. Among spectators only two values were checked, water's binding among O on Ru and CO's barrier to burning among O on Rh (with 0.44 of a layer, against the measured 0.5), and the mean absolute error was 0.18 eV (20% of the mean size) in rev-vdW-DF2, 0.33 (37%) in r²SCAN+rVV10, 0.18 (21%) in optB88-vdW and 0.27 (30%) in RPBE. These are too few for a pass.", "A lower arrangement may exist. A fragment that is no step's reactant has seldom had such a start.", "Of 161 random states and tops on covered faces, a search twice as long from another seed found one lower by over 0.1 eV for 29 (18%), by 1.12 eV at most, and only a higher one for 25. It found one for 1 of the 2 that had none.", "In 14 random cases with no spin in the narrower cells, VASP's r²SCAN+rVV10 gave the saddles' heights over their two ends within 0.008 eV of this program's on average (1.0% of their mean size), and 0.04 eV at worst."], "outcome": "The top is a saddle that was converged on DFT's forces, with a negative curvature along its mode. DFT relaxations from its two sides gave the structures before and after it. Those could stop at 0.05 eV/Å, so either may be a shelf and no true minimum.", "top_above_the_reactants_eV": {"covered": {"rev-vdW-DF2": 1.14, "r²SCAN+rVV10": 1.24, "optB88-vdW": 1.12, "RPBE": 1.19, "range": "0.12 eV, 10% of their mean size (0.12 eV without RPBE)"}, "clean": {"rev-vdW-DF2": 0.97, "r²SCAN+rVV10": 1.05, "optB88-vdW": 0.98, "RPBE": 0.93}}, "top_above_the_free_molecule_eV": {"covered": {"rev-vdW-DF2": -1.25, "r²SCAN+rVV10": -1.53, "optB88-vdW": -1.37, "RPBE": 0.84, "range": "2.37 eV, 190% of their mean size (0.28 eV without RPBE)", "signs": "differ, but only by RPBE's"}, "clean": {"rev-vdW-DF2": -0.54, "r²SCAN+rVV10": -0.46, "optB88-vdW": -0.7, "RPBE": 0.99}}, "rise_of_the_top_from_the_clean_face_eV": {"rev-vdW-DF2": -0.71, "r²SCAN+rVV10": -1.07, "optB88-vdW": -0.66, "RPBE": -0.15, "range": "0.92 eV, 142% of their mean size (0.41 eV without RPBE)", "signs": "agree"}, "entrance": "PET-MAD pressed the molecule through the layer onto the slab and lifted it off in several ways, and DFT relaxed only the highest point of the lowest one or two, with the height of its centre held and springs that keep its bonds from stretching far, which can raise it. A point whose layer then moved by over 0.8 Å is passed over, so the easiest way in may be lower. It lay 2.9 Å from the slab, and at -0.36 eV against the free molecule in rev-vdW-DF2. So no clear barrier over the gas was seen, but the potential may hide one further in.", "rates": {"about": "By transition-state theory, at kT/h over the highest in free energy of the top and the two sides, with no tunnelling, diffusion or count of equivalent paths. Where two fragments meet, a constant is per site, and is to be multiplied by both coverages. The adsorbate's atoms vibrate harmonically on a rigid slab, with imaginary modes and those under 50 cm⁻¹ raised to that, which understates the entropy of what is loosely bound. They leave out the layer's own vibrations and the entropy of its arrangements. The products apart have no energy here, so no rise to them is counted.", "°C": [200, 300, 400], "forward": {"rev-vdW-DF2_zero_point_change_to_the_top_eV": -0.15, "rev-vdW-DF2_prefactor_over_the_top_at_300_°C_per_s": "8.9e+12", "log10_rate_constant_per_s": {"rev-vdW-DF2": [2.3, 4.2, 5.6], "r²SCAN+rVV10": [1.3, 3.4, 4.9], "optB88-vdW": [2.5, 4.4, 5.8], "RPBE": [1.8, 3.8, 5.2], "range": [1.2, 1.0, 0.9], "range_without_RPBE": [1.2, 1.0, 0.9]}}, "from_the_gas": {"about": "Of an ideal gas that is trapped at every collision, and then either leaves or takes this step, on 15 sites a nm². It assumes a free way to where the path begins, which may be a ready hole in the layer, so the real chance may be orders of magnitude lower.", "collisions_per_site_and_s_at_10_Pa": [5000.0, 4500.0, 4200.0], "log10_chance_per_collision_if_the_way_in_is_free": {"rev-vdW-DF2": [0.0, 0.0, 0.0], "r²SCAN+rVV10": [0.0, 0.0, 0.0], "optB88-vdW": [0.0, 0.0, 0.0], "RPBE": [-15.0, -13.5, -12.5], "range": [15.0, 13.5, 12.5], "range_without_RPBE": [0.0, 0.0, 0.0]}}}, "in_rev-vdW-DF2": {"apart": {"Ru(chd)(CO)3*": "Ru to 1 Al; C to 1 Al; O to 1 Al (×2)", "H*": "H to 1 Ru"}, "along_the_path": {"before": {"eV_against_the_top_on_the_structures_mesh": -1.14, "parting_C8–H10_Å": 1.12, "bonded": "Ru to 1 Al; C to 1 Al; O to 1 Al (×2)"}, "top": {"eV_against_the_top_on_the_structures_mesh": 0.0, "parting_C8–H10_Å": 2.01, "bonded": "Ru to 1 Al; C to 1 Al; H to 1 Al; O to 1 Al (×2)"}, "after": {"eV_against_the_top_on_the_structures_mesh": -0.08, "parting_C8–H10_Å": 2.56, "bonded": "Ru to 1 Al; H to 1 Al; O to 1 Al (×2)"}}, "at_the_top": {"bonds_to_the_slab_Å": {"Ru1–Al(s)": [2.85], "C6–Al(s)": [2.4], "H10–Al(s)": [1.64], "O19–Al(s)": [1.97], "O21–Al(s)": [1.97]}, "own_bonds_Å": {"Ru1–C2": 2.2, "Ru1–C4": 2.28, "C2–C4": 1.44, "C4–C6": 1.48, "C6–C8": 1.39, "C8–C11": 1.5, "Ru1–C14": 2.44, "C2–C14": 1.4, "C11–C14": 1.51, "Ru1–C16": 1.93, "C16–O17": 1.15, "Ru1–C18": 1.87, "C18–O19": 1.2, "Ru1–C20": 1.86, "C20–O21": 1.2}, "bader_charge_e": -1.61, "bader_charges_e": {"Ru1": 0.53, "C2": -0.08, "C4": -0.12, "C6": -0.29, "C8": -0.01, "C11": 0.04, "C14": -0.07, "C16": 0.94, "O17": -1.09, "C18": 0.64, "O19": -1.29, "C20": 0.69, "O21": -1.29}, "work_function_eV": {"the_layer_alone": 5.49, "with_it": 4.32}, "wavenumbers_cm-1": "232i 43 53 59 72 96 109 130 167 174 181 215 235 259 271 299 371 373 410 426 437 464 471 513 529 538 551 564 583 609 616 763 780 827 873 896 899 917 950 967 991 1097 1128 1130 1157 1296 1303 1354 1375 1384 1448 1488 1659 1674 1734 2022 2864 2943 2972 3037 3074 3081 3099", "to_the_nearest_spectators_Å": ["H7–H(l) 2.09", "H9–H(l) 2.09", "C20–H(l) 2.54"], "structure_Å": "Ru1 0.00 0.00 2.77; C2 -1.51 0.81 4.15; H3 -1.83 0.01 4.81; C4 -2.05 0.98 2.83; H5 -2.89 0.32 2.57; C6 -2.11 2.34 2.24; H7 -3.11 2.66 1.89; C8 -1.32 3.34 2.78; H9 -1.58 4.39 2.59; H10 0.10 3.95 1.50; C11 -0.38 3.07 3.92; H12 -0.69 3.75 4.74; H13 0.65 3.38 3.69; C14 -0.45 1.67 4.49; H15 0.08 1.50 5.43; C16 1.44 -1.00 3.58; O17 2.26 -1.65 4.06; C18 1.20 1.26 2.06; O19 2.13 1.92 1.70; C20 -1.04 -1.46 2.24; O21 -1.80 -2.23 1.73; Al(s) 0.17 -0.01 -0.08; Al(s) -1.86 2.15 -0.14; Al(s) 0.15 4.09 -0.13; Al(s) 2.25 2.04 -0.26; Al(s) -1.94 -2.27 -0.24; H(l) -4.06 1.90 0.19; H(l) -1.99 6.15 1.54; H(l) 0.31 -2.18 0.21"}}, "notes": ["Ru(chd)(CO)3* is bound differently on the clean face (Ru to 1 Al; C to 1 Al; O to 1 Al (×2)), so the two faces' values are of unlike states.", "The two faces' tops are bound in unlike ways, so their difference includes a change of path."], "run_times": ["a search for a fragment's layers with the learned potential PET-MAD (164 atoms): 2,407 s on 16 vCPUs (Intel Xeon).", "anneals by molecular dynamics, and relaxations with a learned potential, and not DFT (152 atoms): 103 s on one shared H100.", "relaxations with a learned potential, and not DFT (152 atoms): 1 s on one shared H100.", "rev-vdW-DF2 relaxation of a slab in our DFT code, 4 runs (152 atoms): 57 to 400 s each on 16 vCPUs (AMD EPYC, Intel Xeon).", "rev-vdW-DF2 single point on a slab in our DFT code, with a search for lower electronic states, 4 runs (152 to 173 atoms): 84 to 503 s each on 16 vCPUs (AMD EPYC, Intel Xeon).", "a search for a fragment's poses with the learned potential PET-MAD (147 atoms): 1,534 s on 16 vCPUs (AMD EPYC).", "a search for a step's saddles with the learned potential PET-MAD, 3 runs (147 to 173 atoms): 1,725 to 2,999 s each on 16 vCPUs (AMD EPYC).", "a search for a fragment's poses among spectators with the learned potential PET-MAD (173 atoms): 1,225 s on 16 vCPUs (AMD EPYC).", "rev-vdW-DF2 search for a saddle and its ends in our DFT code, with the learned potential PET-MAD choosing the steps, 2 runs (173 atoms): 3,026 to 8,029 s each on 16 vCPUs (Intel Xeon).", "r²SCAN+rVV10 single point on a slab in our DFT code, with a search for lower electronic states, 2 runs (152 to 173 atoms): 183 to 249 s each on 16 vCPUs (AMD EPYC).", "optB88-vdW single point on a slab in our DFT code, with a search for lower electronic states, 2 runs (152 to 173 atoms): 80 to 88 s each on 16 vCPUs (AMD EPYC).", "RPBE single point on a slab in our DFT code, with a search for lower electronic states, 2 runs (152 to 173 atoms): 72 to 87 s each on 16 vCPUs (AMD EPYC, Intel Xeon).", "rev-vdW-DF2 force constants of an adsorbate by finite differences in our DFT code, 4 runs (173 atoms): 825 to 1,286 s each on 16 vCPUs (AMD EPYC, Intel Xeon)."]}